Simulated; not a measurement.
{"formula": "AgInS2", "space_group": "I-42d", "property": "relaxed structure and ground state", "method": {"name": "r²SCAN", "program": "ABINIT 10.8.3", "in_general": "The crystal is relaxed with density functional theory in ABINIT, a plane-wave PAW code, using r²SCAN, a meta-GGA functional, with spin. DFT starts from a learned potential's guess (PET-MAD or PET-OMat) where that lies near the starting structure, and from the starting structure too where the guess goes far. A few collinear magnetic orders are tried wherever a moment survives, and the relaxation keeps the starting symmetry unless such an order lowers it. All this is at 0 K, for perfectly ordered crystals, without zero-point energy, spin–orbit coupling, a Hubbard U or long-range dispersion forces. ABINIT's PAW files are the JTH set, which was made with PBE."}, "structure": {"cell": {"a": 5.896, "c": 11.339}, "sites": [["Ag", "4a", 0, 0, 0], ["In", "4b", 0, 0, 0.5], ["S", "8d", 0.2618, 0.25, 0.125]], "relaxed_in": "r²SCAN", "starting_structure": "a measured one from the Crystallography Open Database", "before_relaxation": {"space_group": "I-42d", "cell": {"a": 5.876, "c": 11.198}, "sites": [["Ag", "4a", 0, 0, 0], ["In", "4b", 0, 0, 0.5], ["S", "8d", 0.2639, 0.25, 0.125]]}}, "values": {"volume_Å3_per_atom": 24.64, "density_g_per_cm3": 4.83, "formation_energy_eV_per_atom": -0.577, "band_gap_eV": 0.78, "least_direct_gap_eV": 0.78, "magnetic_order": "none"}, "measured": ["Measured at an unlisted temperature: a = 5.876 Å and c = 11.198 Å (Vaipolin et al., Crystal Research and Technology, 1988; COD 1509402). The relaxed volume is 1.9% larger. In the measured cell, the relaxed fractional coordinates put every atom within 0.02 Å of its measured place."], "notes_on_the_results": {"notes": ["Relaxed AgInS₂: space group I-42d, 8 atoms in the primitive cell, 24.64 Å³ per atom, 4.83 g/cm³", "Neighbours: Ag has 4 S at 2.56 Å [AgS₄ tetrahedron]. In has 4 S at 2.48 Å [InS₄ tetrahedron]. S has 2 In at 2.48 Å and 2 Ag at 2.56 Å.", "Formation energy: −0.577 eV per atom, from fcc Ag (space group Fm-3m), fcc In (space group Fm-3m) and orthorhombic S₈ (space group Fddd).", "Magnetism: no moments survive from a start with parallel spins.", "Band gap (r²SCAN): 0.78 eV, direct, at Γ."]}, "run_times": {"this_calculation": ["ABINIT, r²SCAN single point, 3 runs (8 atoms): from 69 s (3×3×3 k-mesh, spin-polarised, light settings) to 1.9 min (128 k-points) on 16 vCPUs (Intel Xeon), summing to 5.0 min.", "The learned potential PET-OMat, finite-difference Hessian to precondition DFT's relaxation (8 atoms): 9 s on 4 vCPUs (Intel Xeon).", "ABINIT, r²SCAN relaxation (8 atoms, 75 k-points, 3 steps): 4.2 min on 16 vCPUs (Intel Xeon).", "ABINIT, r²SCAN single point with band energies (8 atoms, 5×5×5 k-mesh, bands at 73 k-points): 2.6 min on 16 vCPUs (Intel Xeon).", "Together these used 3.2 vCPU-hours."]}}